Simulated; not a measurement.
{"material": "amorphous Ta₇₈Nb₁₂Hf₁₀ oxide", "nominal_atomic_percent": {"Hf": 2.9, "Nb": 3.48, "O": 71.01, "Ta": 22.61}, "how_its_cells_were_made": "The learned potential PET-MAD-S 1.6 cooled 6 melts of about 100 atoms (starting temperature 4300 to 4500 K) at 95 to 99 K/ps, with its pressure corrected to DFT's, to 45% of their starting temperature, and then to 300 K in a few ps. VASP, in r²SCAN+rVV10 without spin, then relaxed each glass's atoms and volume at 0 K. Springs kept the hot anions from pairing. So fast a quench leaves more disorder than a real glass has, and the composition may really crystallise or unmix.", "cell": "Number 4 of 6. One cell's values scatter about the glass's.", "atoms_in_the_cell": {"Hf": 3, "Nb": 4, "O": 71, "Ta": 22}, "structure": {"method": "A learned potential's quench, last relaxed in r²SCAN+rVV10 by our DFT code.", "cubic_cell_side_angstrom": 11.373, "positions_angstrom": {"Hf": [[10.72, 3.8, 4.87], [8.03, 5.65, 5.86], [9.81, 10.94, 2.05]], "Nb": [[6.91, 3.38, 3.88], [5.38, 6.32, 2.74], [2.65, 7.39, 8.02], [3.79, 10.57, 1.44]], "O": [[0.22, 0.5, 7.72], [8.06, 1.47, 7.24], [2.6, 4.92, 4.74], [2.0, 1.55, 4.27], [6.46, 11.14, 9.44], [2.78, 0.56, 2.02], [0.22, 0.45, 2.11], [9.94, 7.11, 1.7], [6.55, 6.05, 10.9], [2.91, 7.69, 9.9], [5.57, 9.5, 0.97], [11.22, 8.79, 6.61], [7.3, 10.25, 4.91], [8.39, 4.25, 0.78], [6.05, 8.2, 4.23], [2.46, 0.8, 6.68], [9.86, 9.29, 3.38], [7.81, 10.45, 2.09], [9.51, 4.24, 6.64], [1.07, 3.16, 5.8], [3.06, 10.11, 5.13], [7.01, 1.77, 4.98], [3.02, 3.22, 2.75], [10.25, 1.82, 5.68], [3.8, 3.02, 6.58], [2.7, 9.06, 1.13], [0.02, 3.05, 3.19], [0.8, 8.27, 3.93], [6.64, 6.91, 6.46], [9.09, 10.97, 9.46], [3.88, 6.27, 7.68], [2.22, 7.43, 5.77], [6.47, 5.32, 4.03], [10.3, 9.66, 0.58], [6.72, 7.56, 1.96], [4.95, 10.63, 3.03], [9.56, 6.21, 10.45], [1.69, 2.81, 0.72], [9.4, 10.83, 6.56], [0.04, 5.79, 4.3], [4.94, 9.2, 6.86], [3.88, 6.89, 3.59], [8.01, 3.12, 10.0], [0.86, 6.61, 8.15], [7.96, 8.56, 10.99], [7.03, 2.6, 2.25], [6.92, 3.84, 6.42], [2.34, 9.38, 7.44], [4.89, 4.76, 1.83], [4.45, 7.14, 0.86], [1.8, 6.6, 2.14], [2.77, 5.31, 0.03], [8.67, 4.0, 4.26], [9.29, 1.2, 0.82], [9.19, 0.66, 3.68], [5.01, 3.05, 4.5], [4.01, 0.16, 8.7], [9.96, 2.46, 8.58], [7.86, 5.06, 8.53], [4.28, 2.75, 10.93], [5.71, 2.3, 8.44], [7.67, 9.18, 7.6], [8.83, 6.86, 4.43], [6.5, 1.37, 11.32], [0.47, 10.9, 5.05], [5.19, 0.53, 6.29], [4.14, 0.01, 11.19], [0.61, 7.5, 11.22], [10.04, 8.54, 9.36], [9.32, 6.73, 7.02], [5.84, 8.61, 9.66]], "Ta": [[6.03, 7.87, 11.33], [1.93, 6.53, 4.05], [7.57, 9.69, 9.39], [0.72, 1.16, 5.96], [1.31, 1.9, 2.36], [3.38, 3.76, 0.84], [3.72, 10.83, 6.99], [7.95, 2.36, 0.51], [6.44, 9.5, 2.79], [5.11, 1.15, 9.98], [1.46, 9.3, 5.5], [8.4, 0.43, 5.27], [10.27, 7.52, 3.47], [8.09, 5.12, 10.47], [2.46, 7.25, 0.38], [3.03, 3.13, 4.79], [6.49, 8.7, 6.07], [10.66, 7.6, 7.86], [9.76, 0.61, 8.05], [8.41, 3.32, 7.92], [10.18, 7.96, 11.29], [5.55, 2.37, 6.55]]}}, "density": {"method": "The volume that VASP's r²SCAN+rVV10 gave after the learned potential's quench.", "known_error": "It was 4% from the measured density (root mean square) in 45 oxide glasses and dense films.", "g_per_cm3": 6.8}, "thermal_conductivity": {"method": "Calculated by the harmonic theory of Allen and Feldman, in r²SCAN+rVV10 without spin, by our plane-wave PAW DFT code. That relaxed the cell's atoms again at its volume, to 0.003 eV/Å, and found its force constants by perturbation theory, at 500 eV and Γ. They were interpolated to 4×4×4 wavevectors, with the long-ranged forces of the Born charges. A mode's diffusivity sums its couplings to the others by the heat flux, and we gave that sum's delta function a Gaussian's standard deviation of 1.1 meV, which is four spacings of the lower half of the modes. The modes have Bose–Einstein statistics, and the structure is frozen at every temperature. Anharmonicity, the long free paths of sound waves, any electrons' heat and a film's interfaces are left out.", "known_error": "It usually reads low, and it failed its check on films. For about 55 bulk oxide glasses at room temperature, it gave a median 0.8 of the measured value, and 0.65 to 1.1 for eight in ten. About a quarter of those were measured as diffusivities, which we multiplied by our own heat capacities. For 19 oxide and nitride films the median was 0.8 too, but that range was 0.5 to 1.6, and it predicted the changes between one laboratory's films no better than assuming none. In–Zn and In–Ga–Zn oxides read 0.45 to 0.75, and no oxide of Hf or Zr could be checked. Other temperatures are nearly unchecked, and the cold values can be much lower still, as Si₃N₄'s was at 100 K.", "cautions": ["Some of these results are doubtful; see the notes after them."], "at_300_k_w_per_m_k": 0.655, "along_x_y_and_z_at_300_k_w_per_m_k": [0.629, 0.693, 0.643], "by_temperature_w_per_m_k": {"100 K": 0.354, "150 K": 0.469, "200 K": 0.55, "250 K": 0.61, "300 K": 0.655, "400 K": 0.714, "500 K": 0.749, "600 K": 0.77}, "notes_on_the_results": {"cautions": ["In this cell, some interpolated modes away from Γ are imaginary, and are left out."]}}, "dielectric_response": {"method": "Perturbation theory in r²SCAN+rVV10 by our DFT code, on a shifted 2×2×2 mesh, with the ions' part from the harmonic modes at Γ. One soft mode can dominate that part in a cell.", "known_error": "These weren't themselves checked against measurements. In 356 oxide cells both constants were a median 2% above those of a method in VASP, whose static constant erred by about 25% against measured oxides. That one was 1.6 to 1.8 times too high for five of nine films with much La or Zr, and only 0.4 to 0.6 of the four highest measured constants, those of Nb₂O₅, SrTa₂O₆, LaLuO₃ and a bismuth borate.", "electronic_dielectric_constant": 4.08, "static_dielectric_constant": 20.9, "mean_born_charges_e": {"Hf": 6.12, "Nb": 5.67, "O": -2.44, "Ta": 6.0}}, "run_times": ["r²SCAN+rVV10 relaxation, perturbation theory with a field and Allen–Feldman sums in our DFT code (100 atoms): 598 s on 16 vCPUs (AMD EPYC)."]}